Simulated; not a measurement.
{"formula": "Ti4Pd3Zn2", "space_group": "P-3m1", "property": "orbital make-up of the electronic states", "method": {"name": "r²SCAN, with Löwdin's projections of the states", "program": "our DFT code", "known_error": "In our tests on 61 crystals, our DFT code and VASP agreed within 0.05 eV on a centre and 1 point on a share nine times in ten, but another choice of orbitals often changes a share by 10 to 60% of itself, and typically moves a centre by 0.1 eV, or by 0.3 for an early metal's d and 0.7 for a metal's p."}, "notes": ["Our DFT code projects the states on free atoms' orbitals, made orthogonal by Löwdin's method, and our own script averages over energy, so counts and shares are approximate.", "A shell's centre is the mean energy of the middle 80% of its filled states, over all its element's atoms, and its marks are the means around their 10% and 90% points. Its count includes its share of the bonds, so a formally empty shell has one too.", "In our tests against measurement (in arXiv:1505.05245 and arXiv:2007.11150), r²SCAN put the d states of Zn and Cd 1.6 to 3.2 eV too high.", "Energies are from the Fermi level, and states are counted down to −12 eV, or −17 for Ti 3d and Zn 3d. A shell may have gaps between its marks, so its centre is a mean and needn't be a level. Weight in a distant band can pull a mark far out, and the centre too.", "Densities of states are of both spins, and are converged to about 5%, except beside narrow peaks and in dips. Those at the Fermi level are averaged over about 0.1 eV, so beside a steep edge they take in its tail.", "The rest of the states lies in shells that aren't named, such as most elements' outer s, or in no orbital, as between the atoms. Most metals' empty p shells aren't projected on, so their neighbours' counts and shares take in part of that weight.", "The remaining notes are on the crystal's structure and ground state.", "r²SCAN can give a metal moments that are too large, or that the real one lacks, and can choose the wrong order."], "values": {"filled_shells": {"Ti 3d": {"electrons_per_atom": 3.0, "centre_eV": -1.76, "lower_mark_eV": -4.6, "upper_mark_eV": -0.3}, "Pd 4d": {"electrons_per_atom": 9.2, "centre_eV": -3.84, "lower_mark_eV": -4.9, "upper_mark_eV": -2.4}, "Zn 3d": {"electrons_per_atom": 9.9, "centre_eV": -7.38, "lower_mark_eV": -7.5, "upper_mark_eV": -7.2}}, "states_at_the_fermi_level_per_eV_per_atom": 0.5, "mean_states_per_eV_per_atom_in_ranges_from_the_fermi_level": {"−1.5 to 0 eV": 0.74, "−0.3 to 0 eV": 0.65, "0 to 0.3 eV": 0.61, "0 to 1.5 eV": 1.05}, "shares_at_the_fermi_level_percent": {"Ti 3d": 67, "Pd 4d": 10, "the rest": 22}, "states_at_the_fermi_level_per_eV_per_atom_of_its_element": {"Ti 3d": 0.75, "Pd 4d": 0.15, "Zn 3d": 0.011}}, "structure": {"cell": {"a": 4.483, "c": 7.994}, "sites": [["Ti", "2c", 0, 0, 0.3332], ["Ti", "2d", "1/3", "2/3", 0.0964], ["Pd", "1a", 0, 0, 0], ["Pd", "2d", "1/3", "2/3", 0.4179], ["Zn", "2d", "1/3", "2/3", 0.7493]], "relaxed_in": "r²SCAN", "starting_structure": "a calculated one from the Alexandria database"}, "ground_state": {"method": "r²SCAN", "program": "our DFT code", "energy_above_hull_meV_per_atom": 89, "magnetic_order": "ferromagnetic"}, "notes_on_the_results": {"notes": ["Within 1.5 eV of the Fermi level the density of states, per eV and atom and averaged over about 0.1 eV, is highest (1.46) at +1.35 eV. Within 1.5 eV of the Fermi level it is lowest (0.43) at the lower end of that range."]}, "run_times": {"this_property": ["Our DFT code, r²SCAN single point with density of states (9 atoms, 405 k-points, 2,601-point k-mesh for the density of states, spin-polarised): 58 s on 16 vCPUs (Intel Xeon)."]}}